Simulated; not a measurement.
{"formula": "Y2SnF8", "space_group": "C2/m", "property": "Seebeck coefficient against doping and temperature", "of": {"carriers": "holes"}, "method": {"name": "Boltzmann equation at a constant relaxation time, on HSE06's bands with spin–orbit coupling, as our own script fitted them to its levels and r²SCAN's", "program": "The DFT code and BoltzTraP2 26.3.1", "known_error": "In our only tests with gaps over 1 eV in r²SCAN, on three oxides and TiCoSb, whose gaps reach 2.2 eV, it fell short of all 14 measured coefficients, typically by a third."}, "notes": ["BoltzTraP2 interpolated the bands from 181 k-points that symmetry leaves distinct, and misses further points near the edges by about 1 meV.", "Each mass is that of one parabolic band with as many holes and the same conductivity or Seebeck coefficient.", "While one sign of carrier conducts, the coefficient depends on how the relaxation time changes with energy, and not on its length. The second set of values has scattering in proportion to the density of states, which in doped crystals missed measurements by more, nearly always falling short, and sometimes had the wrong sign.", "The highest power factor is sought among the dopings of 10¹⁷ to 10²¹ per cm³ that give the coefficient the carriers' own sign, and leave the Fermi level within 0.5 eV of the gap.", "Doping only moves the Fermi level in the static crystal's bands, which is crude at 10²¹ per cm³. Phonon drag and polarons are left out, and whether the crystal can be so doped or so heated isn't calculated.", "The remaining notes are on the crystal's structure and ground state.", "The gap of a halide in r²SCAN is typically 25 to 35% too narrow, by our tests."], "caution": "Some of these results are doubtful; see the notes after them.", "structure": {"cell": {"a": 14.723, "b": 3.677, "c": 5.62, "beta": 109.8}, "sites": [["Y", "4i", 0.3193, 0, 0.3124], ["Sn", "2a", 0, 0, 0], ["F", "4i", 0.1026, 0, 0.4666], ["F", "4i", 0.1841, 0, 0.9604], ["F", "4i", 0.2867, 0, 0.6729], ["F", "4i", 0.4538, 0, 0.2114]], "relaxed_in": "r²SCAN", "starting_structure": "a calculated one from the Alexandria database"}, "values": {"net_doping_per_cm3": [1e+18, 1e+19, 1e+20, 1e+21], "seebeck_coefficient_microvolt_per_K": {"300 K": [658, 460, 262, 79], "600 K": [720, 522, 324, 130], "900 K": [753, 555, 356, 159]}, "seebeck_coefficient_with_scattering_by_density_of_states_microvolt_per_K": {"300 K": [642, 444, 246, 57], "600 K": [702, 504, 306, 117], "900 K": [743, 545, 347, 156]}, "seebeck_coefficient_by_axis_microvolt_per_K": {"best conducting": {"300 K": [662, 464, 266, 87], "600 K": [730, 531, 333, 141], "900 K": [763, 565, 367, 170]}, "second": {"300 K": [645, 447, 248, 49], "600 K": [683, 484, 285, 73], "900 K": [700, 502, 302, 90]}, "third": {"300 K": [665, 467, 270, 98], "600 K": [750, 551, 354, 169], "900 K": [801, 603, 406, 214]}}, "conductivity_over_relaxation_time_1e18_per_ohm_m_s": {"300 K": [0.011, 0.11, 1.1, 9.4], "600 K": [0.0093, 0.093, 0.92, 8.2], "900 K": [0.0081, 0.081, 0.8, 7.3]}, "conductivity_over_relaxation_time_by_axis_1e18_per_ohm_m_s": {"best conducting": {"300 K": [0.024, 0.24, 2.4, 22], "600 K": [0.022, 0.22, 2.2, 21], "900 K": [0.02, 0.2, 2.0, 19]}, "second": {"300 K": [0.008, 0.079, 0.78, 5.8], "600 K": [0.0057, 0.056, 0.55, 4.0], "900 K": [0.004, 0.04, 0.39, 2.8]}, "third": {"300 K": [3.5e-05, 0.00035, 0.0034, 0.033], "600 K": [3.4e-05, 0.00034, 0.0034, 0.034], "900 K": [3.6e-05, 0.00036, 0.0036, 0.037]}}, "fermi_level_below_the_valence_band_top_eV": {"300 K": [-0.15, -0.09, -0.02, 0.08], "600 K": [-0.33, -0.22, -0.09, 0.06], "900 K": [-0.54, -0.36, -0.18, 0.03]}, "conductivity_mass_in_electron_masses": {"300 K": [2.6, 2.6, 2.6, 3.0], "600 K": [3.0, 3.0, 3.1, 3.4], "900 K": [3.5, 3.5, 3.5, 3.9]}, "seebeck_mass_in_electron_masses": {"300 K": [3.6, 3.6, 3.5, 2.7], "600 K": [2.9, 2.9, 2.9, 2.5], "900 K": [2.5, 2.5, 2.5, 2.2]}, "highest_power_factor_over_relaxation_time_1e10_W_per_m_K2_s": {"300 K": 8.9, "600 K": 15, "900 K": 19}, "doping_at_that_power_factor_per_cm3": {"300 K": 3e+20, "600 K": 6e+20, "900 K": 7e+20}, "seebeck_coefficient_at_that_power_factor_microvolt_per_K": {"300 K": 171, "600 K": 177, "900 K": 185}, "gap_of_these_bands_eV": 5.1}, "ground_state": {"method": "r²SCAN", "program": "dft", "energy_above_hull_meV_per_atom": 60, "magnetic_order": "none"}, "notes_on_the_results": {"notes": ["The bands are r²SCAN's, corrected by a fit to HSE06's own levels at 45 k-points. Near the edges the fit misses a point that is left out of it by about 1 meV, on average.", "The bands have a gap of 5.10 eV, against a gap of 4.23 eV in r²SCAN with spin–orbit coupling.", "Within 0.3 eV of their top, the valence bands have maxima at the zone-boundary point k = (0.5, 0.5, 0) (one valley). Here k is in the reciprocal axes of the conventional cell. Valleys with a barrier of under 15 meV between them count as one.", "The values without an axis are for grains of all orientations side by side. In so low a symmetry the axes are the conductivity's principal ones, which are found anew at each doping and temperature. It can conduct under 5% as well along the third as it does at best, so the coefficient there is of little use."]}, "run_times": {"this_property": ["r²SCAN+SOC single point with band energies, 4 runs (11 atoms, 64 k-points): from 4 s (bands at 13 k-points) to 20 s (bands at 128 k-points) on 16 vCPUs, summing to 47 s.", "Gaussian-process model of a hybrid's correction to the bands, 3 runs: 1 to 2 s each on 4 vCPUs, summing to 5 s.", "HSE06+SOC single point with band energies, 2 runs (11 atoms, 36 k-points, light settings): 86 s (bands at 18 k-points) and 1.7 min (bands at 14 k-points) on 16 vCPUs (Intel Xeon).", "BoltzTraP2, band interpolation and Boltzmann transport (11 atoms, 3 bands, 181 irreducible k-points): 3 s on 4 vCPUs (Intel Xeon).", "BoltzTraP2, band interpolation and search for valleys (11 atoms, 3 bands, 181 irreducible k-points): 2 s on 4 vCPUs (Intel Xeon).", "Together these used 63 vCPU-minutes."]}}